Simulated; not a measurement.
{"formula": "MgSO3·6H2O", "space_group": "R3", "property": "Bader charges", "method": {"name": "r²SCAN+rVV10, with Bader's analysis of the density", "program": "our DFT code", "known_error": "In our tests on over 100 crystals, our DFT code's and VASP's mean charges of an element differed by 0.01 e in the median, and by about 0.3 e at most, in perchlorates, where our DFT code's match a calculation with all the electrons."}, "notes": ["Sites are numbered by element in the order of the structure's list, and are given only where an element's atoms differ by 0.05 e or more.", "A Bader charge is not an oxidation state: in a salt it's usually smaller, and in an alloy it also counts how the atoms share the space.", "Our own script averages the atoms' charges, and gives any maximum of the density on a bond between two like atoms of a non-metal or metalloid to those atoms.", "The remaining notes are on the crystal's structure and ground state.", "In a crystal of molecules, the gap in r²SCAN+rVV10 was typically 35 to 45% narrower than by G₀W₀ in our tests."], "structure": {"cell": {"a": 8.729, "c": 9}, "sites": [["Mg", "3a", 0, 0, -0.0021], ["H", "9b", 0.0143, 0.5977, 0.7869], ["H", "9b", 0.026, 0.8438, 0.2485], ["H", "9b", 0.035, 0.4793, 0.5042], ["H", "9b", 0.1269, 0.3626, 0.5015], ["S", "3a", 0, 0, 0.5034], ["O", "9b", 0.0009, 0.8101, 0.1419], ["O", "9b", 0.0524, 0.8725, 0.4309], ["O", "9b", 0.1318, 0.4676, 0.5465]], "relaxed_in": "r²SCAN+rVV10", "starting_structure": "a measured one from the Crystallography Open Database"}, "values": {"mean_charges_e": {"Mg": 1.78, "H": 0.64, "S": 2.6, "O": -1.34}, "charges_of_unlike_sites_e": {"O1": -1.32, "O2": -1.37, "O3": -1.33}, "mean_basin_volumes_Å3": {"Mg": 4.7, "H": 1.7, "S": 15.2, "O": 17.5}}, "ground_state": {"method": "r²SCAN+rVV10", "program": "our DFT code", "energy_above_hull_meV_per_atom": 17, "magnetic_order": "none"}, "run_times": {"this_property": ["Our DFT code, r²SCAN+rVV10 single point with Bader charges (23 atoms, 250 k-points): 16 s on 16 vCPUs (AMD EPYC)."]}}